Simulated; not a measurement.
{"formula": "Ag2Hg2I3", "space_group": "C2/m", "property": "relaxed structure and formation energy", "method": {"name": "r²SCAN+rVV10", "program": "our DFT code"}, "notes": ["A learned potential took the relaxation's first steps, and DFT finished it. No distortion of lower symmetry was looked for, except any that an order of spins or orbitals brings, so the crystal may be unstable against one.", "The values with spin–orbit coupling rest on a further run, with no atom moved. All the others leave it out. In our tests on six compounds, our DFT code and VASP differed by 0.01 eV per atom on average in the coupling's effect on the formation energy.", "The hull is built from a list of measured and predicted phases of these elements, in the same method. Most of those were relaxed by a learned potential and then loosely by DFT, which in a few left the potential's cell as it was.", "In our tests the cohesive energies of 22 transition metals missed by 0.4 eV per atom on average, and a compound carries its elements' errors in proportion.", "The states at the Fermi level are averaged over about 0.1 eV.", "A label such as I1 counts that element's sites, in the structure's order.", "The formation energy is relative to fcc Ag, solid Hg and solid I₂.", "Our list of phases has no other structure of this formula, so none was compared."], "values": {"formation_energy_eV_per_atom": -0.139, "energy_above_hull_meV_per_atom": 106, "cohesive_energy_eV_per_atom": 1.88, "band_gap_eV": 0.0, "states_at_fermi_level_per_eV_per_atom": 0.12, "unenhanced_sommerfeld_coefficient_mJ_per_K2_per_mol_of_atoms": 0.28, "density_g_per_cm3": 6.72, "volume_Å3_per_atom": 35.19, "magnetic_order": "none", "formation_energy_with_spin_orbit_eV_per_atom": -0.122, "band_gap_with_spin_orbit_eV": 0.0, "states_at_fermi_level_with_spin_orbit_per_eV_per_atom": 0.12, "dimensions_of_bonding": 3, "is_polar": false, "nearest_neighbours_Å": {"Ag–I": 2.81, "Hg–Hg": 2.82}, "neighbours": {"Ag": "4 I (2 at 2.81, 1 at 2.86 and 1 at 2.89 Å) and 2 Ag at 2.84 Å [AgI₄, with angles of 95, 105, 108 and 120°]", "Hg": "2 Hg at 2.82 Å (108° apart) and 2 I at 3.17 and 3.39 Å [3 more I at 4.24 to 4.34 Å]", "I1": "2 Ag at 2.86 Å (180° apart) and 2 Hg at 3.17 Å", "I2": "3 Ag (2 at 2.81 and 1 at 2.89 Å) and 1 Hg at 3.39 Å"}, "lowest_mixture_of_other_formulas": [{"formula": "HgI", "space_group": "I4/mmm", "share_of_atoms": 0.571, "formation_energy_eV_per_atom": -0.295, "structure_is_from": "the Materials Project"}, {"formula": "AgI", "space_group": "P6_3mc", "share_of_atoms": 0.286, "formation_energy_eV_per_atom": -0.269, "structure_is_from": "the Materials Project"}, {"formula": "Ag", "share_of_atoms": 0.143}], "energy_above_that_mixture_meV_per_atom": 106}, "structure": {"cell": {"a": 13.629, "b": 4.556, "c": 10.116, "beta": 128.34}, "sites": [["Ag", "4i", 0.1713, 0, 0.9266], ["Hg", "4i", 0.21, 0, 0.3962], ["I", "2a", 0, 0, 0], ["I", "4i", 0.3929, 0, 0.2752]], "relaxed_in": "r²SCAN+rVV10", "before_relaxation": {"source": "a calculated one from the Alexandria database", "space_group": "C2/m", "cell": {"a": 14.773, "b": 4.71, "c": 10.01, "beta": 127.6}, "sites": [["Ag", "4i", 0.1651, 0, 0.9288], ["Hg", "4i", 0.2155, 0, 0.3949], ["I", "2a", 0, 0, 0], ["I", "4i", 0.3779, 0, 0.2661]]}}, "notes_on_the_results": {"notes": ["Through its 4 I, Ag shares edges with 2 Ag, and corners with 3 Ag (Ag–I–Ag 108 to 180°). That count leaves out Hg.", "No lower state came from starting with parallel or opposed spins."], "on_the_method": {"known_error": "On compounds with a large volume per atom in our tests, it missed measured formation enthalpies by 0.06 eV per atom and volumes by 1.7% on average. Its competing phases and elements may have used any of our builds. Put on one zero, their energies agreed within 0.13 meV per atom in nine of ten, but about one magnetic run in fifty ended in another state."}}, "run_times": {"relaxation_and_ground_state": ["The learned potential PET-MAD, first guess at the structure, which DFT may not use (7 atoms): 19 s on 4 vCPUs (Intel Xeon).", "Our DFT code, r²SCAN+rVV10 single point, 3 runs (7 atoms): from 18 s (144 k-points, light settings) to 22 s (40 k-points, spin-polarised) on 4 vCPUs (Intel Xeon), summing to 59 s.", "Our DFT code, r²SCAN+rVV10 single point, 7 runs (spin-polarised, light settings): from 10 s (7 atoms, 144 k-points) to 25 s (14 atoms, 80 k-points) on 16 vCPUs (Intel Xeon), summing to 1.8 min.", "Our DFT code, r²SCAN+rVV10 relaxation, 3 runs (7 atoms): from 32 s (180 k-points, 7 steps) to 54 s (375 k-points, 6 steps) on 16 vCPUs (Intel Xeon), summing to 2.0 min.", "Our DFT code, r²SCAN+rVV10 single point with band energies (7 atoms, 200 k-points, bands at 270 k-points): 27 s on 16 vCPUs (AMD EPYC).", "Our DFT code, r²SCAN+rVV10 single point with density of states (7 atoms, 81 k-points, 648-point k-mesh for the density of states): 10 s on 16 vCPUs (Intel Xeon).", "Our DFT code, r²SCAN+rVV10+SOC single point with density of states (7 atoms, 81 k-points, 648-point k-mesh for the density of states): 54 s on 16 vCPUs (Intel Xeon).", "Together these used 91 vCPU-minutes."]}}